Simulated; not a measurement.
{"property": "XPS core-level shifts at a defect", "host": "α-Al₂O₃", "formula": "Al2O3", "space_group": "R-3c", "defect": "Ca on a site of Al next to N on a site of O", "symbol": "Ca_Al–N_O(0)", "charge": 0, "series": ["Core-level shifts of N in α-Al₂O₃", "Core-level shifts of Ca in α-Al₂O₃", "Core-level shifts of the host's atoms around a guest on a site of Al next to N on a site of O in α-Al₂O₃"], "method": "Every value is calculated by DFT, and not measured, in the plane-wave PAW program VASP 6.6.1. The cell has 190 sites, on a lattice from r²SCAN in our DFT code, with one mean-value k-point, a cutoff of 410 eV and the PAW files Al_GW, Ca_sv, N and O. The start is the lowest state of this charge in an earlier search of many sites, shapes and spins, in r²SCAN and HSE06. Its relaxation is in the meta-GGA r²SCAN, as a closed shell. That state's bonds, charges and core levels are used to choose at most three atoms, within 5.5 Å of the defect. On that structure, r²SCAN, the screened hybrid HSE06 and the GGA PBEsol give each one's binding energy as the difference of two total energies (ΔSCF), without and with a whole core hole. Its electron leaves the cell, the valence electrons relax, and the atoms and the other core electrons are held. The hole has no spin, and there is no spin–orbit coupling. Such an energy holds a constant of the PAW file, so only its shift is given, from a reference in the same supercell. Our own code aligns each cell with the perfect one by its far atoms' core levels, and takes out the potential of a charged defect's images, as Kumagai and Oba's point charges (Phys. Rev. B 89, 195205) in the crystal's calculated static permittivity. Bader charges are from critic2, with the smooth valence density summed in the whole density's basins, so they can differ from all-electron ones. The warm-ups start from neutral atoms' density, which in a charged cell draws a harmless warning from VASP's mixer (BRMIX).", "definitions": "A positive shift is to a higher binding energy. It's that between two peaks of one sample, with one Fermi level, in the limit of few defects. A defect that moves the Fermi level also moves all the peaks together, which isn't counted. A charged defect's own potential is counted, with no screening by free carriers or by a nearby defect of the other sign. The initial-state part is from the Kohn–Sham core level in the ground state, and the screening part is the rest, which is negative where the electrons screen the hole better than at the reference. The final state is the one that an SCF with a closed shell reached, and there are no satellites, widths or intensities. Few atoms lie beside a dilute defect, so a shift doesn't show that its peak could be seen. A small v is a vacancy.", "lab_check": "This method missed its lab check, whose mark was a mean miss of 25%. On 36 shifts of a host's atom with one or two known bonds changed, r²SCAN's mean miss was 0.63 eV, or 56% of the measured shifts' mean size (59% in HSE06 and 52% in PBEsol). Of the 34 that were measured at 0.3 eV or more, it gave 33 the right sign and 1 almost no shift, but it gave the smaller shift of Si–H in silicon the wrong sign. All are lines of O, C, Si, Ge or As, so no metal's line was checked, and none was measured at a lone defect in a bulk crystal. They are of the same bond at a surface, at an interface or in a film, where its strain, screening and charge differ. Our shift was too large in 13 of the 14 where our defect was charged (mostly O–H), and too small in 15 of the 22 where it was neutral. On 6 shifts between two forms of a guest, mostly in heavily doped or implanted samples, r²SCAN's mean miss was 2.55 eV (89%), with every sign right. Most of that miss is from two shifts in SiO₂ between forms of opposite charge, which it made about 2.5 times too large.", "known_error": "In our tests in r²SCAN, a cell about twice as large moved 35 shifts at 16 charged defects by a mean 0.02 eV (1.5% of their mean size) and at most 0.08, and 12 shifts at 6 neutral ones by a mean 0.04 eV (6%) and at most 0.15, at a deep defect in silicon. A cutoff of 600 eV with harder PAW files for the light elements moved 20 shifts by a mean 0.01 eV (0.7%). Like atoms' core levels in the perfect cells differ by up to 0.04 eV, and mostly by under 0.01, so a shift of under 0.1 eV means little. Searching 61 defects again, with three times the random moves, found a lower state at 7 of their 183 stable charges (4%).", "notes": ["In our tests on a few gas molecules, the frozen core of this PAW file for Al put two Al 2p shifts a mean 0.15 eV (12%) off all-electron ΔSCF's in PySCF."], "lines": [{"line": "N 1s", "atom": "N1", "which": "the defect's own N", "neighbours_in_r²SCAN": "1 O at 1.60 Å, 3 Al at 1.87 to 1.93 Å and 1 Ca at 2.21 Å", "Bader_charge_in_r²SCAN_e": -1.32, "against": "the line of N_O(-1) in the same crystal", "shift_eV": {"r²SCAN": 4.15, "HSE06": 4.33, "PBEsol": 3.89}, "agreement_between_methods": "The three methods agree on the sign. They span 0.44 eV, or 11% of their mean size.", "parts_in_r²SCAN_eV": {"initial_state": 4.28, "screening": -0.13}, "alignment_and_images_included_in_r²SCAN_eV": 0.37, "reference_sites_in_r²SCAN": [{"neighbours": "4 Al at 1.82 to 1.89 Å", "Bader_charge_e": -2.32}]}, {"line": "Ca 2p", "atom": "Ca2", "which": "the defect's own Ca", "neighbours_in_r²SCAN": "5 O at 2.10 to 2.42 Å and 1 N at 2.21 Å", "Bader_charge_in_r²SCAN_e": 1.5, "against": "the line of Ca_Al(-1) in the same crystal", "shift_eV": {"r²SCAN": 1.13, "HSE06": 1.15, "PBEsol": 1.03}, "agreement_between_methods": "The three methods agree on the sign. They span 0.12 eV, or 11% of their mean size.", "parts_in_r²SCAN_eV": {"initial_state": 1.32, "screening": -0.19}, "alignment_and_images_included_in_r²SCAN_eV": 0.35, "reference_sites_in_r²SCAN": [{"neighbours": "6 O at 2.08 to 2.29 Å", "Bader_charge_e": 1.49}]}, {"line": "Al 2p", "atom": "Al5", "which": "the Al whose bonds the defect changes most, or one of several such, which is on or near a site of its own, 1.9 Å from the nearest part of the defect", "neighbours_in_r²SCAN": "5 O at 1.77 to 2.16 Å and 1 N at 1.90 Å", "Bader_charge_in_r²SCAN_e": 2.49, "against": "the line of Al in the perfect crystal", "shift_eV": {"r²SCAN": -0.21, "HSE06": -0.17, "PBEsol": -0.2}, "agreement_between_methods": "The three methods agree on the sign. They span 0.04 eV, or 21% of their mean size.", "parts_in_r²SCAN_eV": {"initial_state": -0.17, "screening": -0.04}, "alignment_and_images_included_in_r²SCAN_eV": 0.02, "reference_sites_in_r²SCAN": [{"neighbours": "6 O at 1.86 to 1.97 Å", "Bader_charge_e": 2.51}]}], "structure_in_r²SCAN": {"shape": "One N lies 0.69 Å from a 4-fold site of O, with 1 O at 1.60 Å, 3 Al at 1.87 to 1.93 Å and 1 Ca at 2.21 Å. One Ca lies 0.40 Å from a 6-fold site of Al, with 5 O at 2.10 to 2.42 Å and 1 N at 2.21 Å. Those two atoms are 2.21 Å apart.", "largest_force_eV_per_Å": 0.02, "triplet_above_the_closed_shell_at_this_structure_and_k_point_eV": 3.37, "nearest_and_most_shifted_atoms": {"columns": "atom, x, y and z (Å from the defect's middle), Bader charge (e), and initial-state shift (eV; Al 2p, Ca 2p, N 1s and O 1s) from its own site in the perfect crystal, or for one of the defect's own atoms from its reference", "rows": ["N1 -0.413 -0.991 -0.254 -1.32 +4.28", "Ca2 0.413 0.991 0.255 +1.50 +1.32", "O3 -0.423 -2.587 -0.213 -1.17 +2.40", "Al4 0.565 -1.578 -1.735 +2.49 +0.01", "Al5 0.507 -1.602 1.291 +2.49 -0.17", "Al6 -1.997 -0.307 -1.128 +2.49 -0.01", "O7 2.416 1.289 -0.292 -1.62 -0.81", "O8 -0.575 2.766 -0.271 -1.62 -0.83", "O9 -1.050 1.174 2.010 -1.64 -0.64", "O10 1.243 -0.180 2.046 -1.64 -0.46", "O11 1.259 2.452 1.982 -1.64 -0.73", "O12 -1.162 -1.509 -2.517 -1.67 -0.08", "O13 1.998 -1.595 -0.269 -1.67 -0.23", "O14 -1.203 -1.721 2.029 -1.67 -0.06", "O15 -2.923 -1.623 -0.236 -1.67 -0.01", "Al16 -2.015 -2.943 0.685 +2.51 +0.13", "O17 1.224 -3.096 -2.417 -1.68 +0.54", "Al18 0.539 -4.418 -1.182 +2.50 +0.66"]}, "references": {"Ca_Al(-1)": "One Ca lies on a 6-fold site of Al, with 6 O at 2.08 to 2.29 Å.", "N_O(-1)": "One N lies on a 4-fold site of O, with 4 Al at 1.82 to 1.89 Å."}, "primitive_cell_Å": ["-4.7596 0.0000 0.0000", "2.3798 -4.1219 0.0000", "-2.3798 1.3740 4.3321"], "supercell_matrix": [[-2, -3, -1], [0, 2, -1], [3, 0, -1]], "nearest_image_Å": 12.7}, "run_times": ["r²SCAN relaxation in VASP, with core levels and a triplet's single point, 3 runs (190 atoms): 639 to 769 s each on 16 vCPUs (AMD EPYC, Intel Xeon).", "r²SCAN relaxation of the perfect cell in VASP, with core levels and Bader charges (190 atoms): 284 s on 16 vCPUs (AMD EPYC).", "r²SCAN single point in VASP, and its Bader charges in critic2, 4 runs (190 atoms): 166 to 247 s each on 16 vCPUs (AMD EPYC).", "r²SCAN single points without a core hole and with each, in VASP, from a semilocal warm-up, 5 runs (190 atoms): 305 to 766 s each on 16 vCPUs (AMD EPYC).", "HSE06 single point without a core hole, in VASP, from a semilocal warm-up, 4 runs (190 atoms): 892 to 1,110 s each on 16 vCPUs (AMD EPYC, Intel Xeon).", "HSE06 single point with a core hole, in VASP, from a semilocal warm-up, 7 runs (190 atoms): 978 to 2,113 s each on 16 vCPUs (AMD EPYC, Intel Xeon).", "PBEsol single points without a core hole and with each, in VASP, from a semilocal warm-up, 5 runs (190 atoms): 177 to 525 s each on 16 vCPUs (AMD EPYC).", "PBEsol single point without a core hole, in VASP, from a semilocal warm-up (190 atoms): 63 s on 16 vCPUs (Intel Xeon)."]}